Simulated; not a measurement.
{"formula": "MgFe3B4", "space_group": "Cmcm", "property": "Bader charges", "method": {"name": "r²SCAN, with Bader's analysis of the density", "program": "our DFT code", "known_error": "In our tests on over 100 crystals, our DFT code's and VASP's mean charges of an element differed by 0.01 e in the median, and by about 0.3 e at most, in perchlorates, where our DFT code's match a calculation with all the electrons."}, "notes": ["Sites are numbered by element in the order of the structure's list, and are given only where an element's atoms differ by 0.05 e or more.", "A range is over the atoms of one site, which the magnetic order or its distortion makes unlike.", "A Bader charge is not an oxidation state: in a salt it's usually smaller, and in an alloy it also counts how the atoms share the space.", "Our own script averages the atoms' charges, and gives any maximum of the density on a bond between two like atoms of a non-metal or metalloid to those atoms.", "Electrons between the atoms, as in an electride, count as an atom's unless the density has a maximum there.", "The remaining notes are on the crystal's structure and ground state.", "r²SCAN puts the magnetic metals Cr, Fe and Co too low in energy beside many of their compounds, so one that has been made can seem unstable, most of all where that element is among its competing phases.", "r²SCAN can give a metal moments that are too large, or that the real one lacks, and can choose the wrong order."], "caution": "The crystal's structure or ground state is in some doubt; see the notes after the results.", "structure": {"cell": {"a": 2.832, "b": 10.991, "c": 9.019}, "sites": [["Mg", "4a", 0, 0, 0], ["Fe", "4c", 0, 0.4918, 0.25], ["Fe", "8f", 0, 0.2927, 0.6083], ["B", "4c", 0, 0.1309, 0.25], ["B", "4c", 0, 0.8567, 0.25], ["B", "8f", 0, 0.3404, 0.1148]], "relaxed_in": "r²SCAN", "starting_structure": "a guess, made by putting other elements into another crystal's structure, and relaxing or resizing it with learned potentials"}, "values": {"mean_charges_e": {"Mg": 1.65, "Fe": 0.1, "B": -0.49}, "charges_of_unlike_sites_e": {"Fe1": {"from": -0.15, "to": -0.04}, "Fe2": 0.2, "B1": -0.68, "B2": -0.26, "B3": -0.5}, "mean_basin_volumes_Å3": {"Mg": 4.9, "Fe": 10.5, "B": 8.4}}, "ground_state": {"method": "r²SCAN", "program": "our DFT code", "energy_above_hull_meV_per_atom": 155, "magnetic_order": "ferrimagnetic", "kind_of_order_is_decided_in_this_method": false}, "notes_on_the_results": {"notes": ["The remaining notes are on the crystal's structure and ground state.", "The magnetic order is undecided, since the lowest states are too close to rank with confidence.", "In its magnetic order, a distortion shifts atoms by up to 0.04 Å, which is averaged out in the structure that is given."]}, "run_times": {"this_property": ["Our DFT code, r²SCAN single point with Bader charges (16 atoms, 648 k-points, spin-polarised): 2.1 min on 16 vCPUs (Intel Xeon)."]}}